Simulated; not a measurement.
{"formula": "In2Te3", "space_group": "Imm2", "property": "Seebeck coefficient against doping and temperature", "of": {"carriers": "holes"}, "method": {"name": "Boltzmann equation at a constant relaxation time, on HSE06's bands with spin–orbit coupling, as our own script fitted them to its levels and r²SCAN's", "program": "The DFT code and BoltzTraP2 26.3.1", "known_error": "In our tests on 16 doped crystals with gaps under 1 eV in r²SCAN, it missed 66 measured coefficients by 20 μV/K in the median, and nine in ten by under 70."}, "notes": ["BoltzTraP2 interpolated the bands from 337 k-points that symmetry leaves distinct, and misses further points near the edges by about 1 meV.", "Each mass is that of one parabolic band with as many holes and the same conductivity or Seebeck coefficient. Those are of the holes alone, and count the undoped crystal's own among them.", "While one sign of carrier conducts, the coefficient depends on how the relaxation time changes with energy, and not on its length. The second set of values has scattering in proportion to the density of states, which in doped crystals missed measurements by more, nearly always falling short, and sometimes had the wrong sign.", "The highest power factor is sought among the dopings of 10¹⁷ to 10²¹ per cm³ that give the coefficient the carriers' own sign, and leave the Fermi level within 0.5 eV of the gap.", "Doping only moves the Fermi level in the static crystal's bands, which is crude at 10²¹ per cm³. Phonon drag and polarons are left out, and whether the crystal can be so doped or so heated isn't calculated.", "The remaining notes are on the crystal's structure and ground state.", "Without spin–orbit coupling, a narrow gap in r²SCAN+rVV10 of a compound of Sb, Te, Hg or Tl can be too wide as well as too narrow."], "caution": "Some of these results are doubtful; see the notes after them.", "structure": {"cell": {"a": 4.377, "b": 13.178, "c": 6.247}, "sites": [["In", "4d", 0, 0.16, 0], ["Te", "2a", 0, 0, 0.2784], ["Te", "4d", 0, 0.3502, 0.2085]], "relaxed_in": "r²SCAN+rVV10", "starting_structure": "a calculated one from the Materials Project"}, "values": {"net_doping_per_cm3": [1e+18, 1e+19, 1e+20, 1e+21], "seebeck_coefficient_microvolt_per_K": {"300 K": [465, 278, 128, 21], "600 K": [577, 381, 194, 44], "900 K": [529, 428, 236, 68]}, "seebeck_coefficient_with_scattering_by_density_of_states_microvolt_per_K": {"300 K": [347, 164, 68, 4], "600 K": [486, 295, 135, 13], "900 K": [-42, 350, 180, 28]}, "seebeck_coefficient_by_axis_microvolt_per_K": {"a": {"300 K": [469, 282, 130, 19], "600 K": [578, 381, 194, 42], "900 K": [573, 428, 234, 66]}, "b": {"300 K": [361, 169, 13, 71], "600 K": [491, 301, 157, 152], "900 K": [-364, 428, 308, 217]}, "c": {"300 K": [462, 275, 128, 24], "600 K": [578, 382, 196, 45], "900 K": [482, 429, 238, 65]}}, "conductivity_over_relaxation_time_1e18_per_ohm_m_s": {"300 K": [0.065, 0.62, 5.1, 31], "600 K": [0.049, 0.49, 4.5, 30], "900 K": [0.046, 0.42, 4.0, 28]}, "conductivity_over_relaxation_time_by_axis_1e18_per_ohm_m_s": {"a": {"300 K": [0.15, 1.4, 12, 71], "600 K": [0.11, 1.1, 11, 68], "900 K": [0.1, 0.97, 9.2, 63]}, "b": {"300 K": [0.0043, 0.035, 0.097, 0.91], "600 K": [0.0014, 0.013, 0.082, 1.1], "900 K": [0.0035, 0.01, 0.089, 1.4]}, "c": {"300 K": [0.043, 0.41, 3.3, 22], "600 K": [0.032, 0.32, 3.0, 21], "900 K": [0.032, 0.28, 2.6, 19]}}, "undoped_seebeck_coefficient_microvolt_per_K": {"600 K": -433, "900 K": -315}, "undoped_seebeck_coefficient_with_scattering_by_density_of_states_microvolt_per_K": {"600 K": -714, "900 K": -474}, "undoped_seebeck_coefficient_by_axis_microvolt_per_K": {"a": {"600 K": -170, "900 K": -116}, "b": {"600 K": -806, "900 K": -636}, "c": {"600 K": -556, "900 K": -419}}, "undoped_conductivity_over_relaxation_time_1e18_per_ohm_m_s": {"600 K": 0.00085, "900 K": 0.027}, "undoped_conductivity_over_relaxation_time_by_axis_1e18_per_ohm_m_s": {"a": {"600 K": 0.0012, "900 K": 0.039}, "b": {"600 K": 0.00057, "900 K": 0.016}, "c": {"600 K": 0.0008, "900 K": 0.025}}, "undoped_carriers_of_each_sign_per_cm3": {"600 K": 3600000000000000.0, "900 K": 1.5e+17}, "fermi_level_below_the_valence_band_top_eV": {"300 K": [-0.06, 0.0, 0.08, 0.33], "600 K": [-0.21, -0.09, 0.05, 0.32], "900 K": [-0.37, -0.19, 0.0, 0.3]}, "conductivity_mass_in_electron_masses": {"300 K": [0.43, 0.45, 0.55, 0.91], "600 K": [0.57, 0.58, 0.62, 0.95], "900 K": [0.67, 0.67, 0.71, 1.0]}, "seebeck_mass_in_electron_masses": {"300 K": [0.8, 0.85, 1.1, 0.7], "600 K": [0.96, 0.96, 0.98, 0.74], "900 K": [0.94, 0.94, 0.93, 0.78]}, "highest_power_factor_over_relaxation_time_1e10_W_per_m_K2_s": {"300 K": 8.4, "600 K": 18, "900 K": 25}, "doping_at_that_power_factor_per_cm3": {"300 K": 9e+19, "600 K": 1e+20, "900 K": 2e+20}, "seebeck_coefficient_at_that_power_factor_microvolt_per_K": {"300 K": 133, "600 K": 165, "900 K": 174}, "gap_of_these_bands_eV": 0.86}, "ground_state": {"method": "r²SCAN+rVV10", "program": "dft", "energy_above_hull_meV_per_atom": 9, "magnetic_order": "none"}, "notes_on_the_results": {"notes": ["The bands are r²SCAN's, corrected by a fit to HSE06's own levels at 51 k-points. Near the edges the fit misses a point that is left out of it by about 3 meV, on average.", "The bands have a gap of 0.86 eV, against a gap of 0.55 eV in r²SCAN with spin–orbit coupling. HSE06 was made self-consistent on a thin k-mesh, which can widen a narrow gap by about 0.05 eV.", "Within 0.3 eV of their top, the valence bands have maxima at Γ (one valley).", "The undoped crystal's own electrons and holes change the coefficient by 10 μV/K or more up to 10¹⁸ per cm³ at 900 K, and the second set's often at heavier doping and lower temperature too. Those values hang on the gap, and on giving electrons and holes the same relaxation time.", "The undoped values hang on the gap, and the coefficient above all on the assumption that electrons and holes have the same relaxation time. At 600 K they hold only for a perfect crystal, since a real one's defects can outnumber so few carriers. At 300 K the gap is too wide for the sums to give them.", "The values without an axis are for grains of all orientations side by side. It can conduct under 5% as well along b as it does at best, so the coefficient there is of little use, and a few carriers of the other sign can set it.", "The remaining notes are on the crystal's structure and ground state.", "The crystal lies 9 meV per atom above another structure of this formula, one from our own calculations in space group Cc."]}, "run_times": {"this_property": ["r²SCAN single point, 2 runs (5 atoms): 4 s (48 k-points) and 10 s (192 k-points) on 4 vCPUs (AMD EPYC).", "r²SCAN single point with band energies, 2 runs (5 atoms, 135 k-points): 8 s (bands at 15 k-points) and 11 s (bands at 110 k-points) on 4 vCPUs (AMD EPYC).", "r²SCAN+SOC single point with band energies, 4 runs (5 atoms, 120 k-points): from 14 s (bands at 42 k-points) to 26 s (bands at 160 k-points) on 16 vCPUs, summing to 80 s.", "r²SCAN+SOC single point with band energies, 3 runs (5 atoms, 120 k-points): from 19 s (bands at 6 k-points) to 26 s (bands at 11 k-points) on 4 vCPUs (AMD EPYC), summing to 67 s.", "Gaussian-process model of a hybrid's correction to the bands, 3 runs: 1 to 2 s each on 4 vCPUs (Intel Xeon), summing to 5 s.", "HSE06+SOC single point with band energies, 2 runs (5 atoms, 32 k-points, light settings): 62 s (bands at 18 k-points) and 1.8 min (bands at 22 k-points) on 16 vCPUs (AMD EPYC).", "BoltzTraP2, band interpolation and Boltzmann transport (5 atoms, 10 bands, 337 irreducible k-points): 11 s on 4 vCPUs (Intel Xeon).", "BoltzTraP2, band interpolation and search for valleys (5 atoms, 10 bands, 337 irreducible k-points): 10 s on 4 vCPUs (Intel Xeon).", "Together these used 75 vCPU-minutes."]}}